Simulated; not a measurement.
{"formula": "In2O3", "space_group": "Ia-3", "property": "point defect", "of": {"defect": "Pm on In's site", "site": ["In", "24d", 0.2839, 0, 0.25]}, "method": {"name": "r²SCAN supercell at one k-point, searched from several starting structures in PBEsol, relaxed in VASP, given its energies by single points in our DFT code, corrected for its size, and set against HSE06's band edges, with VASP's changes of energy in a larger supercell of 160 atoms, with the 4f electrons of Pm held in the core, as many as Pm³⁺ has", "program": "VASP 6.6.1 for the supercells' structures, with our DFT code for their energies, our DFT code for the band edges and the permittivity, and pydefect 0.10.1 for the correction", "known_error": "This sort of defect wasn't checked systematically, but donors' levels deeper than 0.1 eV were 0.4 eV from measured ones on average, and anion vacancies' 0.6 eV; any level at which the 4f shell of Pm gains or loses an electron is missing, and so is any charge that needs one; formation energies were 0.5 eV off for Schottky and Frenkel pairs, nearly all in halides, and a like calculation of neutral oxygen vacancies was 0.8 eV off; those tests had no larger supercell. All those tests but the oxygen vacancies' had VASP's energies for the supercells, and not our DFT code's. The cells weren't relaxed again in our DFT code, which would usually change the energies only slightly."}, "notes": ["The 4f electrons of Pm are held in the core, so any band edge, level or trapping that they would bring is left out.", "O₂ is taken as no richer than at 1000 K and 1 bar, and all else is at 0 K.", "The remaining notes are on the crystal's structure and ground state.", "The gap of an oxide of Zn, Cd, In or tetravalent Sn in r²SCAN is often half the real one."], "caution": "Some of these results are doubtful; see the notes after them.", "values": {"host_band_gap_eV": 2.6, "stable_charges": [0], "further_charges_may_be_stable": true, "transition_levels": [], "formation_energy_with_fermi_level_at_valence_band_top_eV": {"0": 0.72}, "formation_energy_with_fermi_level_in_mid_gap_eV": 0.72, "growth_for_these_energies": {"favours_the_defect": "most", "chemical_potentials_from_elements_at_0_K_eV": {"Pm": -4.67, "In": -0.03}, "in_equilibrium_with": ["solid PmInO₃ (structure by analogy)"]}}, "structure": {"cell": {"a": 10.158}, "sites": [["In", "8a", 0, 0, 0], ["In", "24d", 0.2839, 0, 0.25], ["O", "48e", 0.0954, 0.1402, 0.6321]], "relaxed_in": "r²SCAN", "starting_structure": "a measured one from the Crystallography Open Database"}, "ground_state": {"method": "r²SCAN", "program": "our DFT code", "energy_above_hull_meV_per_atom": 0, "magnetic_order": "none"}, "notes_on_the_results": {"notes": ["Charges from +2 to −2 were calculated, in a supercell of 80 atoms whose images lie 10.2 Å apart. There, at one mean-value k-point, away from Γ, VASP relaxed 41 defect structures with PBEsol, and then, with r²SCAN, the best at each charge that the defect held. A relaxation stops, often at its first step in the second functional, once it is predicted to gain under 4 meV more in the first or 8 meV in the second, and that gain is counted. One that runs out of steps may have up to 50 meV left. The size correction (after Kumagai and Oba) uses a static permittivity of 10.5. Each of two sites of In had its own search through the charges. The numbers here are for the site In2, on which the defect costs least in r²SCAN, to within 0.1 eV, in mid-gap.", "Aligned by the mean electrostatic potential, HSE06's valence-band top lies 0.72 eV below r²SCAN's, and its conduction-band bottom 0.21 eV above r²SCAN's, whose gap is 1.66 eV with the supercell's settings. Unless it is said below, a deep level stays put while those edges move, so its depth changes by that edge's shift.", "The formation energies and levels are from single points in our DFT code with r²SCAN, at the same k-point, on the structures that VASP relaxed: the perfect cell's and the defect's at charges of +2 and 0, and also as the trapped hole distorts it. The elements' energies are our DFT code's too, as the chemical potentials are. The structures, the spins, the orbitals that decide which states count, the changes in the larger supercell and the relaxation that follows a capture are VASP's. So are r²SCAN's own gap and band edges above, and the energy by which the perfect crystal traps a carrier, which therefore compares only roughly with the energies here. Any other structure's energy is VASP's, plus the two codes' difference at the nearest of those charges. Our DFT code holds the 4f electrons of Pm in the core too, with an f projector that was set by agreement with VASP.", "With r²SCAN, VASP also relaxed the states that are stable or nearly so in a larger supercell, of 160 atoms whose images lie 14.4 Å apart, and corrected them likewise. That changed their energies by +0.01 eV at +2, +0.06 eV at +1 with the hole trapped, −0.02 eV at +1 with the hole trapped in another way and 0.00 eV at 0. The results include those changes, while the structures, the relaxation that follows a capture and any other state's energy are the first cell's. Counting from the valence-band top, the first cell alone gave (+2/+1) unsettled at 0.19 eV; (+1/0) at 0.45 eV. Not all of that is settled.", "The charges' crossing (+2/0) lies 0.32 eV above the valence-band top.", "At a charge of 0, it has 6 O at 2.27 to 2.38 Å, where In had 6 O at 2.14 to 2.23 Å. At a charge of +2, it has 6 O at 2.27 to 2.30 Å, where In had 6 O at 2.14 to 2.23 Å, and 2 O atoms have moved 0.8 Å off their sites. At a charge of +1 the defect has the localised hole. It is shared by two O, which close from 2.87 to 2.59 Å and hold 38% and 36% of its orbital.", "The following capture's numbers are only for information, and aren't settled, since the energy of one of its two charges isn't. At a charge of +1 the defect can capture an electron from the conduction-band bottom, which frees 2.17 eV. The atoms then move, by 2.3 amu^½ Å in mass-weighted distance, and give 0.85 eV to phonons, so the emission peaks at 1.32 eV. Of that relaxation, 0.23 eV is the correction for the cell's size, mostly for the ions' polarisation beyond it. The motion and its forces are only those within the cell. By the forces that set off that motion, the phonons' mean energy is 48 meV, and so the Huang–Rhys factor is 17. That makes the band 0.48 eV wide at half its height in the cold, and 0.56 eV at 300 K. The two states' parabolas cross 0.51 eV up, which is the classical barrier to capture without light. Any error in HSE06's gap passes into these energies.", "The levels on the other site are only for information, and are from r²SCAN's energies in the first supercell, counted from HSE06's valence-band top. On In1 it costs 0.12 eV more in mid-gap, and has (+1/0) at 0.43 eV.", "A hole traps itself beside it by 0.44 eV, and in the perfect crystal by 0.34 eV, both by VASP, so the defect hardly binds it, and the energy and levels at a charge of +1 aren't counted. Whether a charge more positive than 0 is stable isn't known, since that turns on an energy that this method can't give.", "These numbers aren't settled, and are only for information. With the Fermi level at the valence-band top, the formation energy came out at 0.09 eV at a charge of +2 and 0.29 eV at +1. A localised carrier's energy is from an orbital of the distorted cell without it, and moves with its band edge from r²SCAN to HSE06. Counted from the valence-band top, the runs put the level (+2/+1) at 0.20 eV and the level (+1/0) at 0.43 eV.", "An electron that might trap itself beside it wasn't sought. This Pm has no valence electron left to give once the defect's charge is 0, so at +2 the further holes are on the host's atoms, some of which may have formed a new bond. Only the nearest neighbours are listed, so longer bonds may be left out. An element's sites are numbered in the order in which the structure lists them. HSE06 often makes so wide a gap too narrow, by a few tenths of an eV or, in the widest, by over 2 eV, so levels may lie further from one edge or both than is given, and one just inside the true gap may be missed. The edges' error also passes into the formation energies of charged states, and of those with a shallow or localised carrier."]}, "run_times": {"this_property": ["Our DFT code, r²SCAN single point, 2 runs: 7 s (40 atoms, 3×3×3 k-mesh) and 14 s (80 atoms, 1 k-point) on 4 vCPUs.", "Our DFT code, r²SCAN single point, 3 runs (80 atoms, 1 k-point): from 11 s (charged cell) to 25 s on 16 vCPUs (Intel Xeon), summing to 47 s.", "Our DFT code, HSE06 single point with band energies (40 atoms, 3×3×3 k-mesh, bands at 4 k-points): 1.7 min on 32 vCPUs (AMD EPYC).", "Our DFT code, r²SCAN single point with band energies, 2 runs (40 atoms, 32 k-points): 18 s (bands at 4 k-points) and 50 s (bands at 12 k-points) on 4 vCPUs.", "Our DFT code, r²SCAN DFPT Γ-point phonons, permittivity and Born charges with their ground state (40 atoms, 3×3×3 k-mesh, 3×3×3 k-mesh for the density and further k-points of its own for the field's response): 2.6 min on 16 vCPUs (AMD EPYC).", "pydefect, finite-size charge corrections, 54 runs: 1 to 6 s each on 4 vCPUs, summing to 2.1 min.", "Its runs, timed or not, include those on the perfect crystal, and any on an element, but not those behind its hull of competing phases."]}}